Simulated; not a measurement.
{"formula": "Th2Pt3CuAl4", "space_group": "P-4m2", "property": "magnetic ground state among collinear orders", "method": {"name": "r²SCAN", "program": "dft", "known_error": "On metals with no moment on V to Ni or in an f shell in our tests, it told rightly whether a magnet has a net moment or is an antiferromagnet in 4 of 7, gave moments to 7 of 18 that have no magnetic order, and made weak magnets' moments several times too large. Its competing phases and elements may have used any of our builds. Put on one zero, their energies agreed within 0.13 meV per atom in nine of ten, but about one magnetic run in fifty ended in another state."}, "notes": ["The moments are spins alone, and a site's is that within a sphere whose radius is about 0.4 of its atom's shortest bond.", "The values with spin–orbit coupling rest on a further run, with no atom moved and the spins started along c. All the others leave it out."], "caution": "Some of these results are doubtful; see the notes after them.", "values": {"magnetic_order": "ferromagnetic", "kind_of_order_is_decided_in_this_method": false, "net_moment_μB_per_formula_unit": 0.3, "magnetisation_T": 0.019, "site_moments_μB": {"Th": 0.05}, "spin_polarisation_at_fermi_level_percent": -5, "with_spin_orbit": {"net_spin_moment_μB_per_formula_unit": 0.24}, "without_it_on_the_same_k_points": {"net_spin_moment_μB_per_formula_unit": 0.28}, "list_of_orders": [{"order": "parallel spins", "energy_meV_per_magnetic_atom": -3.7}, {"order": "no moments", "energy_meV_per_magnetic_atom": 0}]}, "structure": {"cell": {"a": 4.277, "c": 10.285}, "sites": [["Th", "2g", 0, 0.5, 0.2452], ["Pt", "1a", 0, 0, 0], ["Pt", "2g", 0, 0.5, 0.6344], ["Cu", "1b", 0.5, 0.5, 0], ["Al", "1c", 0.5, 0.5, 0.5], ["Al", "1d", 0, 0, 0.5], ["Al", "2g", 0, 0.5, 0.8756]], "relaxed_in": "r²SCAN", "starting_structure": "a calculated one from the Alexandria database"}, "ground_state": {"method": "r²SCAN", "program": "dft", "energy_above_hull_meV_per_atom": 10}, "notes_on_the_results": {"notes": ["By their coarse meshes of k-points, the list's energies can be several meV off.", "The polarisation is averaged over about 0.1 eV, and is negative since it favours the minority spin.", "The magnetic order is undecided, since the lowest states are too close to rank with confidence. One of them has no moments, and the values are for another. DFT often gives a metal weak moments that the real one lacks, so this one's may not be real.", "No state is clearly lower than this one, of those found from eight collinear starts. The list's distances and energies, per Th, are from rougher runs with fewer k-points, on the structure relaxed from parallel spins. With the full k-points, and relaxed only where that promised a gain, the best other state lies 2.3 meV per Th higher. One rougher run, whose opposed spins are slight within the atomic spheres, ended 1.4 meV per Th above parallel spins, and isn't counted among the other states."]}}